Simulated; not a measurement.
{"formula": "Y3ScCSb2", "space_group": "Immm", "property": "magnetic moments under pressure", "method": {"name": "r²SCAN, from cells of slightly less and more volume with the shape and atoms relaxed, at 0 K", "program": "dft", "known_error": "In our tests of r²SCAN on three strongly magnetic metals, the net moment's fall with pressure was within 12% of the measured one in two of them, but three times too small in YFe₂, and in 29 crystals whose d ln m/d ln V was 1 or more, another meta-GGA found no magnetic order in half, and typically differed by a factor of two in the rest."}, "notes": ["The values leave out spin–orbit coupling."], "caution": "The crystal's structure or ground state is in some doubt; see the notes after the results.", "structure": {"cell": {"a": 4.505, "b": 4.737, "c": 15.851}, "sites": [["Y", "2a", 0, 0, 0], ["Y", "4j", 0.5, 0, 0.3399], ["Sc", "2c", 0.5, 0.5, 0], ["C", "2d", 0.5, 0, 0.5], ["Sb", "4j", 0.5, 0, 0.1412]], "relaxed_in": "r²SCAN", "starting_structure": "a calculated one from the Alexandria database"}, "values": {"log_moment_slope_with_log_volume": 0.85, "hydrostatic_bulk_modulus_GPa": 78.0}, "ground_state": {"method": "r²SCAN", "program": "dft", "energy_above_hull_meV_per_atom": 24, "magnetic_order": "ferromagnetic"}, "notes_on_the_results": {"notes": ["With 2% less and more volume (steps of 0.02 in ln V), and the shape and atoms relaxed, in the same magnetic order, the pressure changes by +1.63 and −1.49 GPa, which is a bulk modulus of 78.0 GPa. Each 1% of volume changes a by 0.33%, b by 0.36% and c by 0.31%.", "The integral of the spin density's size, which is 0.23 μB per atom, changes by −1.85% when squeezed and by +1.55% when stretched, so d ln m/d ln V is 0.85. The net moment changes by −0.024 and +0.019 μB per formula unit.", "The remaining notes are on the crystal's structure and ground state.", "DFT often gives a metal weak moments that the real one lacks, so this one's may not be real."]}, "run_times": {"this_property": ["r²SCAN relaxation in a fixed cell, 6 runs (7 atoms, 576 k-points, spin-polarised): from 19 s to 41 s (both of those: 2 steps) on 16 vCPUs, summing to 2.7 min."]}}